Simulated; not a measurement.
{"series": "Ni(CH3N(CH3)CH2CHN(CH3)CH3)* → Ni* + CH3N(CH3)CH2CHN(CH3)CH3*, on the clean faces of conductors", "what_changes": "the face", "about": "These values are gathered from the members' own records, and the series may have further members that aren't given here. A pair of members is compared in the methods that have both. The methods disagree on it if two put it in opposite orders, each by more than any stated margin, and it's otherwise too close to tell if one is within that margin. Signs are counted likewise. A percentage is null where the mean size is within the margin. Agreement between methods doesn't show that they're right.", "quantities": [{"quantity": "the reaction's energy, in eV", "methods_and_checks": ["Plane-wave PAW DFT. rev-vdW-DF2 made the structures and vibrations, from starts that learned potentials proposed, and r²SCAN+rVV10, optB88-vdW and RPBE are single points on those structures. optB88-vdW is close kin to rev-vdW-DF2, so their agreement shows little, and RPBE has no dispersion, so it binds large fragments too weakly. A star marks what is adsorbed. Each fragment is alone in its cell on a clean face, where a film that grows is crowded and rough. Energies are electronic, with no zero-point energy unless they say so. Against 9 binding energies of H, O and small molecules on Ru, Rh and Ir, derived from measurements, the mean absolute error was 0.33 eV (29% of the mean size) in rev-vdW-DF2, 0.49 (43%) in r²SCAN+rVV10, 0.33 (29%) in optB88-vdW and 0.29 (25%) in RPBE. In rev-vdW-DF2, all of them were too strong. RPBE's error is mostly that of NH₃ and two alkanes, which it binds too weakly or not at all. In rev-vdW-DF2, 7 differences between them of over 0.2 eV (0.61 on average) were 25% off, and 100% had the right sign. So rev-vdW-DF2 missed our pass mark (0.2 eV and 25%, with differences under 50% off and 85% right in sign). Trends between faces are barely tested. No measured case had a halogen, a precursor or a large ligand, or was on Mo or a compound. In all 26 whole reactions that were checked against tabulated enthalpies (of metal halides, carbonyls and RuO₄), all four methods put the way from the gaseous precursor to the film too far uphill, by a mean 1.6 to 1.9 eV a molecule (47% to 57% of the mean size). Their spread doesn't show this error, and how it's shared among the steps is unknown."], "members": [{"member": "Ni(111)", "rev-vdW-DF2": 0.27, "r²SCAN+rVV10": 0.01, "optB88-vdW": 0.29, "RPBE": 1.01}, {"member": "NiAl(100)", "rev-vdW-DF2": 0.0, "r²SCAN+rVV10": 0.12, "optB88-vdW": -0.01, "RPBE": 0.06}, {"member": "NiAl(110)", "rev-vdW-DF2": 0.43, "r²SCAN+rVV10": 0.54, "optB88-vdW": 0.44, "RPBE": 0.74}, {"member": "NiSi(010)", "rev-vdW-DF2": 0.02, "r²SCAN+rVV10": -0.04, "optB88-vdW": 0.06, "RPBE": 0.18}, {"member": "NiSi₂(111)", "rev-vdW-DF2": 0.25, "r²SCAN+rVV10": 0.19, "optB88-vdW": 0.24, "RPBE": 0.02}, {"member": "δ-Ni₂Si(100)", "rev-vdW-DF2": 0.11, "r²SCAN+rVV10": 0.15, "optB88-vdW": 0.1, "RPBE": 0.08}]}, {"quantity": "the barrier, as the rise from the reactants to the highest of them, the top and the products, in eV"}]}